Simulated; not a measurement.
{"formula": "CrNiRu3", "space_group": "P2_1/m", "property": "Bader charges", "method": {"name": "r²SCAN, with Bader's analysis of the density", "program": "our DFT code", "known_error": "In our tests on over 100 crystals, our DFT code's and VASP's mean charges of an element differed by 0.01 e in the median, and by about 0.3 e at most, in perchlorates, where our DFT code's match a calculation with all the electrons."}, "notes": ["Sites are numbered by element in the order of the structure's list, and are given only where an element's atoms differ by 0.05 e or more.", "A Bader charge is not an oxidation state: in a salt it's usually smaller, and in an alloy it also counts how the atoms share the space.", "Our own script averages the atoms' charges, and gives any maximum of the density on a bond between two like atoms of a non-metal or metalloid to those atoms.", "Electrons between the atoms, as in an electride, count as an atom's unless the density has a maximum there.", "The remaining notes are on the crystal's structure and ground state.", "r²SCAN puts the magnetic metals Cr, Fe and Co too low in energy beside many of their compounds, so one that has been made can seem unstable, most of all where that element is among its competing phases.", "r²SCAN can give a metal moments that are too large, or that the real one lacks, and can choose the wrong order."], "values": {"mean_charges_e": {"Cr": 0.86, "Ni": -0.09, "Ru": -0.26}, "charges_of_unlike_sites_e": {"Ru1": -0.23, "Ru2": -0.29, "Ru3": -0.25}, "mean_basin_volumes_Å3": {"Cr": 9.5, "Ni": 10.8, "Ru": 14.5}}, "structure": {"cell": {"a": 4.618, "b": 4.194, "c": 6.986, "beta": 109.15}, "sites": [["Cr", "2e", 0.0614, 0.25, 0.302], ["Ni", "2e", 0.4685, 0.25, 0.0948], ["Ru", "2e", 0.2752, 0.25, 0.7101], ["Ru", "2e", 0.6677, 0.25, 0.493], ["Ru", "2e", 0.8562, 0.25, 0.8993]], "relaxed_in": "r²SCAN", "starting_structure": "a calculated one from the Alexandria database"}, "ground_state": {"method": "r²SCAN", "program": "our DFT code", "energy_above_hull_meV_per_atom": 72, "magnetic_order": "ferrimagnetic"}, "run_times": {"this_property": ["Our DFT code, r²SCAN single point with Bader charges (10 atoms, 720 k-points, spin-polarised): 85 s on 16 vCPUs (AMD EPYC)."]}}